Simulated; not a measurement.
{"subject": "A step of wet etching: the Hf–N bond of HfF₃–NHHf(OH)₃, attacked in water by H₃PO₄, with 3 further water molecules", "context": "The cluster is a free molecule that stands for one site of the oxidised surface of a nitride of Hf, with no lattice to hold it. A metal starts with at most four neighbours here, fewer than it has in many solids, and so may react far more easily than its film. Its levels include its uptake of water, which is taken to be fast, so they aren't like for like with a nonmetal's. It can take up only the case's own few waters, which it shares with any second metal, so it may still have too few. The etchant is met in hot phosphoric acid. Clusters and etchants are crossed systematically, so this needn't be a workable etch, and one step's rate isn't a film's etch rate.", "cluster_smiles": "[OH][Hf]([OH])([OH])[NH:2][Hf:1]([F])([F])[F]", "etchant_smiles": "[OH:3]P(O)(O)=O", "numbered_atoms": "1 is the centre, 2 leaves it, and 3 or an atom like it attacks. Protons on N, O, S and halogens are free to move, so the names are of the starting forms.", "total_charge": 0, "method": {"search": "A learned potential (OrbMol-v2), with a correction for the solvent that we fitted to DFT, searched at random for the complexes, intermediates and saddles, with protons passing directly or by way of the other molecules. It kept only paths on which the named etchant breaks the named bond, though a water may bind the centre too, and which leave the cluster's other bonds whole. So an attack by another of the molecules, on another bond or on a capping group may be faster. It also left out structures with a further bridge to a metal, which can be much lower. Most of that search ran on a quicker network that we taught to copy the potential, which then refined the lowest. A second search tried more of the waters on each metal, and other ways of sharing them and their protons, at the minima and saddles of the likelier paths, and a third did so again at those that then seemed to decide the barrier. DFT converged those that seemed clearly lower, and ωB97M-V chose among them. B3LYP-D4 binds each of a metal's ligands about 10 kJ/mol more weakly than ωB97M-V. That, and its liking for H₃O⁺, were then allowed for in choosing those forms, the paths and the side wells. All structures are closed shells, so no path by way of radicals, or of the solid's own electrons and holes, was searched.", "structures_and_vibrations": "B3LYP-D4 in PySCF, in a C-PCM continuum of water with SMD's radii (but at least 2 Å for metals), then converged the lowest candidates, followed each saddle downhill to both its ends by relaxations in short steps, and gave the vibrations, by differences of its forces. Its basis is def2-SVP on H to F, and def2-TZVP on heavier atoms without the main groups' f functions, with diffuse functions on N, chalcogens and halogens. Every structure, vibration and energy here is from DFT or beyond. ", "energies": "Final energies are single points by PySCF, in the def2-TZVPD basis with density fitting, in SMD's continuum of water at 25 °C, with SMD18's radii for Br and I and at least 2 Å for each metal. Elements past Kr have def2's scalar-relativistic core potentials, and there is no other relativity, no spin–orbit coupling and no counterpoise correction. The second continuum is C-PCM, with 1.2 times the van der Waals radii (1.32 Å for H, and at least 2.4 Å for metals) and no surface tensions. The values in a vacuum are on the same structures. There most ions with two or more negative charges don't bind their last electrons, which only the basis holds in. CCSD(T) is a composite estimate of its basis limit in a vacuum, with ωB97M-V's solvation energy added: Hartree–Fock in quadruple zeta, MP2's correlation extrapolated from triple and quadruple zeta (both by PySCF), and Psi4's DLPNO-CCSD(T) less its local MP2 in triple zeta, with its normal cut-offs, but for a tight one on pairs and looser ones on triples. The bases are jun-cc-pV(n+d)Z for H, B to F and Al to Cl, cc-pwCVnZ for the d block, and aug-cc-pwCVnZ less its highest diffuse shell for the heavier p block, with core potentials from Cu on. The d block's outer cores and the heavier p block's d shells are correlated, and other cores are frozen. On 14 small reactions of ours, the local approximation was 0.014 eV (0.6% of their mean size) from canonical CCSD(T) on average, and at most 0.04 eV (3%), and bound every complex a little too weakly.", "charges_and_bond_orders": "Charges, Wiberg's bond orders (both in intrinsic atomic orbitals) and frontier levels are ωB97M-V's in SMD. Atoms are numbered by their lines in that point's own structure, and angles are in degrees.", "free_energies": "A free energy adds to each method's energy the zero-point and thermal terms of a rigid rotor and harmonic oscillator, with Grimme's free-rotor entropy for soft modes, at 1 mol/L. Each state is the lowest arrangement that was found for it, with no symmetry number or entropy of conformers, so values are for one bond. Changes of conformer and of hydrogen bonds, the moves of protons away from an intermediate's centre or within the reactants' and products' complexes, and a metal's uptake of water are all taken to be fast.", "barriers_and_rates": "The barrier is the largest rise in free energy along the path, from the separate reactants, their complex, or any intermediate that is reached before that rise's top. B3LYP-D4, with estimated thermal terms, judges which minima off the path are so reached. But where such a minimum seemed deep enough to raise the barrier, and its way in lay within about 30 kJ/mol of that top, ωB97M-V at 25 °C settles it for all methods. Every method's barrier is along the path that is lowest by ωB97M-V, which needn't be its own lowest. Rates are Eyring's, with no tunnelling or recrossing. The continuum is that of pure water at 25 °C at every temperature, which is a rough stand-in for a hot or concentrated bath, and its own entropy is counted in the energy. Bringing molecules together costs a gas's entropy here, so a barrier from the separate reactants probably grows too fast with temperature, by roughly 15 kJ/mol in 100 K, and these rates give no reliable activation energy."}, "known_errors": "These calculations missed their check against measurements, in every method. On 31 measured rates of molecules in water, ωB97M-V's barriers are 13 kJ/mol (17%) off on average, which is over a hundredfold in rate. It orders 49 of 53 clearly different pairs of molecules' rates rightly, but its differences are about as far off as the measured ones are large. Against 19 etch rates of Si, Ge and their compounds, each taken as one site's barrier, it's 27 kJ/mol (30%) off, and orders only 16 of 21 clear pairs rightly, so it doesn't predict selectivities. Its 22 activation energies are 30 kJ/mol (51%) too low on average. No molecule tested an oxidation, fluoride's attack on Si, or any bond of Si or Ge but Si–O, and nothing tested HfO₂, ZrO₂, a low-k film or any III–V compound but AlN. For metals, ωB97M-V's barriers are 15 kJ/mol (29%) too low on average for eight exchanges on dissolved Al and Ga. Against nine etch rates of metals' oxides they are 44 (54%) too low, and order only 8 of 14 clear pairs rightly. In our own tests, three new searches in place of the one, with an earlier and less thorough way of following them up, moved 102 barriers by 4 kJ/mol (6%) on average, 13 of them by over 10, and by at most 26. Converging and vibrating the structures again in a triple-zeta basis on every atom moved 21 smaller cases' barriers by 1.2 kJ/mol (1.4%) on average, and by at most 4. The forces leave out the grid's response. Adding it, on a finer grid, moved 34 structures' free energies by 0.3 kJ/mol on average (0.4% of a typical barrier), and by at most 3.", "separate_reactants": {"about": "The zero of every level is the cluster alone at 1 mol/L, and the etchant together with its waters at 1 mol/L, each in the continuum. Its metal has taken up no more water there, so the other levels include any that it then binds.", "cluster": {"centre": "Hf6", "centre's_charge": 1.99, "centre's_neighbours": [{"atoms": "Hf6–N5", "group": "NH(Hf), which leaves", "length_ang": 2.016, "bond_order": 1.01, "charge": -1.08, "hydrogen_bonds_accepted": 0}, {"atoms": "Hf6–F7", "group": "F", "length_ang": 1.961, "bond_order": 0.72, "charge": -0.56, "hydrogen_bonds_accepted": 0, "angle_from_the_leaving_atom": 107}, {"atoms": "Hf6–F8", "group": "F", "length_ang": 1.953, "bond_order": 0.76, "charge": -0.55, "hydrogen_bonds_accepted": 0, "angle_from_the_leaving_atom": 108}, {"atoms": "Hf6–F9", "group": "F", "length_ang": 1.96, "bond_order": 0.73, "charge": -0.56, "hydrogen_bonds_accepted": 0, "angle_from_the_leaving_atom": 108}], "highest_filled_eV": -9.815, "lowest_empty_eV": 0.48, "imaginary_modes_counted_as_real_per_cm": ["20i"]}, "etchant_with_its_waters": {"molecules": "H₃PO₄ + 3 H₂O", "highest_filled_eV": -11.023, "imaginary_modes_counted_as_real_per_cm": ["14i"]}}, "mechanism": "binding first: the metal takes a new group, beside its waters or in place of one, and the bond breaks afterwards", "lowest_path_found": [{"point": "the reactants' complex", "molecules": "Hf₂H₁₁NO₆F₃⁺ + H₂PO₄⁻", "free_energy_at_25_C_kJ_per_mol": {"ωB97M-V": -184.9, "PBE0-D3(BJ)": -167.1, "r²SCAN-D4": -180.9, "LC-ωPBE-D3(BJ)": -190.7, "ωB97M-V in C-PCM": -211.8}, "energy_without_thermal_terms_by_ωB97M-V_kJ_per_mol": -279.2, "centre": "Hf6", "centre's_charge": 1.89, "centre's_neighbours": [{"atoms": "Hf6–N5", "group": "NH₂(Hf), which leaves", "length_ang": 2.308, "bond_order": 0.43, "charge": -0.99, "hydrogen_bonds_accepted": 0}, {"atoms": "Hf6–F7", "group": "F", "length_ang": 1.975, "bond_order": 0.72, "charge": -0.56, "hydrogen_bonds_accepted": 0, "angle_from_the_leaving_atom": 89}, {"atoms": "Hf6–F8", "group": "F", "length_ang": 1.991, "bond_order": 0.69, "charge": -0.57, "hydrogen_bonds_accepted": 0, "angle_from_the_leaving_atom": 175}, {"atoms": "Hf6–F9", "group": "F", "length_ang": 1.971, "bond_order": 0.72, "charge": -0.56, "hydrogen_bonds_accepted": 0, "angle_from_the_leaving_atom": 86}, {"atoms": "Hf6–O15", "group": "OH₂", "length_ang": 2.211, "bond_order": 0.4, "charge": -0.71, "hydrogen_bonds_accepted": 0, "angle_from_the_leaving_atom": 84}, {"atoms": "Hf6–O16", "group": "OH₂", "length_ang": 2.205, "bond_order": 0.41, "charge": -0.72, "hydrogen_bonds_accepted": 0, "angle_from_the_leaving_atom": 92}]}, {"point": "saddle 1", "what": "Between the two ends of its descents, Hf6–O12 forms.", "unstable_mode_per_cm": "72i", "that_mode_mostly_changes": ["Hf6–O12"], "free_energy_at_25_C_kJ_per_mol": {"ωB97M-V": -168.5, "PBE0-D3(BJ)": -147.9, "r²SCAN-D4": -164.8, "LC-ωPBE-D3(BJ)": -171.6, "ωB97M-V in C-PCM": -200.7}, "energy_without_thermal_terms_by_ωB97M-V_kJ_per_mol": -263.1, "centre": "Hf6", "centre's_charge": 1.91, "centre's_neighbours": [{"atoms": "Hf6–N5", "group": "NH₂(Hf), which leaves", "length_ang": 2.228, "bond_order": 0.53, "charge": -1.0, "hydrogen_bonds_accepted": 0}, {"atoms": "Hf6–F7", "group": "F", "length_ang": 1.968, "bond_order": 0.74, "charge": -0.55, "hydrogen_bonds_accepted": 0, "angle_from_the_leaving_atom": 122}, {"atoms": "Hf6–F8", "group": "F", "length_ang": 2.033, "bond_order": 0.57, "charge": -0.57, "hydrogen_bonds_accepted": 1, "angle_from_the_leaving_atom": 87}, {"atoms": "Hf6–F9", "group": "F", "length_ang": 2.04, "bond_order": 0.57, "charge": -0.57, "hydrogen_bonds_accepted": 1, "angle_from_the_leaving_atom": 84}, {"atoms": "Hf6–O12", "group": "O(P)", "length_ang": 3.134, "bond_order": 0.07, "charge": -1.02, "hydrogen_bonds_accepted": 2, "angle_from_the_leaving_atom": 74}, {"atoms": "Hf6–O15", "group": "OH", "length_ang": 1.982, "bond_order": 0.89, "charge": -0.87, "hydrogen_bonds_accepted": 0, "angle_from_the_leaving_atom": 128}]}, {"point": "intermediate 1", "what": "an intermediate with the bond whole, and a new group other than water on the metal", "molecules": "Hf₂H₁₃PNO₁₀F₃", "free_energy_at_25_C_kJ_per_mol": {"ωB97M-V": -241.7, "PBE0-D3(BJ)": -212.4, "r²SCAN-D4": -230.5, "LC-ωPBE-D3(BJ)": -244.5, "ωB97M-V in C-PCM": -268.3}, "energy_without_thermal_terms_by_ωB97M-V_kJ_per_mol": -339.1, "centre": "Hf6", "centre's_charge": 1.85, "centre's_neighbours": [{"atoms": "Hf6–N5", "group": "NH₂(Hf), which leaves", "length_ang": 2.281, "bond_order": 0.45, "charge": -0.99, "hydrogen_bonds_accepted": 0}, {"atoms": "Hf6–F7", "group": "F", "length_ang": 2.005, "bond_order": 0.67, "charge": -0.58, "hydrogen_bonds_accepted": 0, "angle_from_the_leaving_atom": 175}, {"atoms": "Hf6–F8", "group": "F", "length_ang": 2.027, "bond_order": 0.58, "charge": -0.58, "hydrogen_bonds_accepted": 1, "angle_from_the_leaving_atom": 80}, {"atoms": "Hf6–F9", "group": "F", "length_ang": 1.981, "bond_order": 0.71, "charge": -0.57, "hydrogen_bonds_accepted": 0, "angle_from_the_leaving_atom": 90}, {"atoms": "Hf6–O14", "group": "O(P)", "length_ang": 2.053, "bond_order": 0.65, "charge": -0.94, "hydrogen_bonds_accepted": 0, "angle_from_the_leaving_atom": 84}, {"atoms": "Hf6–O15", "group": "OH₂", "length_ang": 2.255, "bond_order": 0.36, "charge": -0.72, "hydrogen_bonds_accepted": 0, "angle_from_the_leaving_atom": 97}]}, {"point": "saddle 2", "what": "Between the two ends of its descents, Hf6–N5 breaks.", "unstable_mode_per_cm": "100i", "that_mode_mostly_changes": ["N5–Hf6"], "free_energy_at_25_C_kJ_per_mol": {"ωB97M-V": -174.3, "PBE0-D3(BJ)": -148.5, "r²SCAN-D4": -169.7, "LC-ωPBE-D3(BJ)": -172.3, "ωB97M-V in C-PCM": -214.3}, "energy_without_thermal_terms_by_ωB97M-V_kJ_per_mol": -261.1, "centre": "Hf6", "centre's_charge": 1.86, "centre's_neighbours": [{"atoms": "Hf6–N5", "group": "NH₂(Hf), which leaves", "length_ang": 3.276, "bond_order": 0.09, "charge": -0.98, "hydrogen_bonds_accepted": 0}, {"atoms": "Hf6–O1", "group": "OH₂", "length_ang": 2.256, "bond_order": 0.38, "charge": -0.7, "hydrogen_bonds_accepted": 0, "angle_from_the_leaving_atom": 134}, {"atoms": "Hf6–F7", "group": "F", "length_ang": 1.986, "bond_order": 0.69, "charge": -0.57, "hydrogen_bonds_accepted": 0, "angle_from_the_leaving_atom": 149}, {"atoms": "Hf6–F8", "group": "F", "length_ang": 1.975, "bond_order": 0.71, "charge": -0.56, "hydrogen_bonds_accepted": 0, "angle_from_the_leaving_atom": 75}, {"atoms": "Hf6–F9", "group": "F", "length_ang": 2.02, "bond_order": 0.6, "charge": -0.55, "hydrogen_bonds_accepted": 1, "angle_from_the_leaving_atom": 65}, {"atoms": "Hf6–O14", "group": "O(P)", "length_ang": 2.086, "bond_order": 0.56, "charge": -0.95, "hydrogen_bonds_accepted": 0, "angle_from_the_leaving_atom": 61}, {"atoms": "Hf6–O15", "group": "OH₂", "length_ang": 2.221, "bond_order": 0.39, "charge": -0.73, "hydrogen_bonds_accepted": 0, "angle_from_the_leaving_atom": 97}]}, {"point": "the products' complex", "molecules": "HfH₆PO₆F₃ + HfH₇NO₄", "free_energy_at_25_C_kJ_per_mol": {"ωB97M-V": -281.3, "PBE0-D3(BJ)": -264.1, "r²SCAN-D4": -279.7, "LC-ωPBE-D3(BJ)": -289.5, "ωB97M-V in C-PCM": -316.6}, "energy_without_thermal_terms_by_ωB97M-V_kJ_per_mol": -367.3, "centre": "Hf6", "centre's_charge": 1.87, "centre's_neighbours": [{"atoms": "Hf6–N5", "group": "NH₃(Hf), which leaves", "length_ang": 6.813, "bond_order": 0, "charge": -0.8, "hydrogen_bonds_accepted": 0}, {"atoms": "Hf6–O3", "group": "OH₂", "length_ang": 2.213, "bond_order": 0.4, "charge": -0.71, "hydrogen_bonds_accepted": 0}, {"atoms": "Hf6–F7", "group": "F", "length_ang": 1.995, "bond_order": 0.66, "charge": -0.59, "hydrogen_bonds_accepted": 0}, {"atoms": "Hf6–F8", "group": "F", "length_ang": 1.979, "bond_order": 0.7, "charge": -0.57, "hydrogen_bonds_accepted": 0}, {"atoms": "Hf6–F9", "group": "F", "length_ang": 1.982, "bond_order": 0.7, "charge": -0.57, "hydrogen_bonds_accepted": 0}, {"atoms": "Hf6–O14", "group": "O(P)", "length_ang": 2.073, "bond_order": 0.6, "charge": -0.96, "hydrogen_bonds_accepted": 0}, {"atoms": "Hf6–O15", "group": "OH₂", "length_ang": 2.228, "bond_order": 0.39, "charge": -0.72, "hydrogen_bonds_accepted": 0}]}], "barrier": {"at_25_C_kJ_per_mol": {"ωB97M-V": 67.4, "PBE0-D3(BJ)": 63.9, "r²SCAN-D4": 60.8, "LC-ωPBE-D3(BJ)": 72.2, "ωB97M-V in C-PCM": 60.9}, "range_over_the_methods_kJ_per_mol": 11.4, "that_range_as_percent_of_ωB97M-V's_barrier": 17, "by_ωB97M-V_it_runs": "from intermediate 1 to saddle 2", "its_parts_by_ωB97M-V_kJ_per_mol": {"energy_in_a_vacuum": -95.2, "the_continuum": 173.1, "zero_point_energy": -9.8, "thermal_enthalpy": 0.0, "minus_T_times_entropy": -0.7}, "the_same_rise_by_the_structures'_B3LYP-D4_kJ_per_mol": 63.9}, "rates": [{"celsius": 25, "barrier_by_ωB97M-V_kJ_per_mol": 67.4, "log10_of_the_rate_per_second_with_1_mol_per_L_of_etchant": {"ωB97M-V": 1.0, "PBE0-D3(BJ)": 1.6, "r²SCAN-D4": 2.1, "LC-ωPBE-D3(BJ)": 0.2, "ωB97M-V in C-PCM": 2.1}}, {"celsius": 80, "barrier_by_ωB97M-V_kJ_per_mol": 67.5, "log10_of_the_rate_per_second_with_1_mol_per_L_of_etchant": {"ωB97M-V": 2.9, "PBE0-D3(BJ)": 3.4, "r²SCAN-D4": 3.9, "LC-ωPBE-D3(BJ)": 2.2, "ωB97M-V in C-PCM": 3.7}}, {"celsius": 160, "barrier_by_ωB97M-V_kJ_per_mol": 67.6, "log10_of_the_rate_per_second_with_1_mol_per_L_of_etchant": {"ωB97M-V": 4.8, "PBE0-D3(BJ)": 5.2, "r²SCAN-D4": 5.6, "LC-ωPBE-D3(BJ)": 4.2, "ωB97M-V in C-PCM": 5.4}}], "other_minima": [{"point": "intermediate 2", "what": "an intermediate with the bond whole, and a new group other than water on the metal", "molecules": "Hf₂H₁₁PNO₉F₃ + H₂O", "free_energy_at_25_C_kJ_per_mol": {"ωB97M-V": -237.8, "PBE0-D3(BJ)": -210.5, "r²SCAN-D4": -226.7, "LC-ωPBE-D3(BJ)": -241.6, "ωB97M-V in C-PCM": -275.2}, "energy_without_thermal_terms_by_ωB97M-V_kJ_per_mol": -329.1, "centre": "Hf6", "centre's_charge": 1.84, "centre's_neighbours": [{"atoms": "Hf6–N5", "group": "NH₂(Hf), which leaves", "length_ang": 2.282, "bond_order": 0.45, "charge": -0.97, "hydrogen_bonds_accepted": 0}, {"atoms": "Hf6–F7", "group": "F", "length_ang": 1.981, "bond_order": 0.7, "charge": -0.57, "hydrogen_bonds_accepted": 0, "angle_from_the_leaving_atom": 88}, {"atoms": "Hf6–F8", "group": "F", "length_ang": 1.98, "bond_order": 0.69, "charge": -0.57, "hydrogen_bonds_accepted": 0, "angle_from_the_leaving_atom": 87}, {"atoms": "Hf6–F9", "group": "F", "length_ang": 2.031, "bond_order": 0.6, "charge": -0.56, "hydrogen_bonds_accepted": 1, "angle_from_the_leaving_atom": 176}, {"atoms": "Hf6–O10", "group": "O(P)", "length_ang": 2.215, "bond_order": 0.42, "charge": -0.98, "hydrogen_bonds_accepted": 1, "angle_from_the_leaving_atom": 92}, {"atoms": "Hf6–O14", "group": "O(P)", "length_ang": 2.162, "bond_order": 0.51, "charge": -1.0, "hydrogen_bonds_accepted": 0, "angle_from_the_leaving_atom": 89}], "imaginary_modes_counted_as_real_per_cm": ["55i"]}], "ways_into_side_wells": [{"from": "intermediate 1", "to": "intermediate 2", "point": "saddle 3", "what": "Between the two ends of its descents, Hf6–O10 forms.", "unstable_mode_per_cm": "107i", "that_mode_mostly_changes": ["Hf6–O10"], "free_energy_at_25_C_kJ_per_mol": {"ωB97M-V": -214.7, "PBE0-D3(BJ)": -183.5, "r²SCAN-D4": -204.2, "LC-ωPBE-D3(BJ)": -217.2, "ωB97M-V in C-PCM": -243.9}, "energy_without_thermal_terms_by_ωB97M-V_kJ_per_mol": -313.8, "centre": "Hf6", "centre's_charge": 1.84, "centre's_neighbours": [{"atoms": "Hf6–N5", "group": "NH₂(Hf), which leaves", "length_ang": 2.292, "bond_order": 0.44, "charge": -0.97, "hydrogen_bonds_accepted": 0}, {"atoms": "Hf6–O3", "group": "OH₂", "length_ang": 2.284, "bond_order": 0.34, "charge": -0.71, "hydrogen_bonds_accepted": 0, "angle_from_the_leaving_atom": 85}, {"atoms": "Hf6–F7", "group": "F", "length_ang": 2.007, "bond_order": 0.65, "charge": -0.59, "hydrogen_bonds_accepted": 0, "angle_from_the_leaving_atom": 85}, {"atoms": "Hf6–F8", "group": "F", "length_ang": 1.987, "bond_order": 0.7, "charge": -0.57, "hydrogen_bonds_accepted": 0, "angle_from_the_leaving_atom": 105}, {"atoms": "Hf6–F9", "group": "F", "length_ang": 1.996, "bond_order": 0.68, "charge": -0.58, "hydrogen_bonds_accepted": 0, "angle_from_the_leaving_atom": 160}, {"atoms": "Hf6–O10", "group": "O(P)", "length_ang": 2.937, "bond_order": 0.1, "charge": -1.03, "hydrogen_bonds_accepted": 1, "angle_from_the_leaving_atom": 84}, {"atoms": "Hf6–O14", "group": "O(P)", "length_ang": 2.141, "bond_order": 0.52, "charge": -0.99, "hydrogen_bonds_accepted": 0, "angle_from_the_leaving_atom": 82}]}], "net_reaction": {"about": "That bond's reaction with the neutral reagent, between separate molecules in the continuum with no explicit water, each at 1 mol/L but for water, which is pure. Against eight measured equilibria, ωB97M-V's net reactions are 28 kJ/mol (109%) too favourable for the four in which HF replaces a borate's OH, and 6 (47%) off on average for the rest.", "smiles": "O=P(O)(O)O + [OH][Hf]([OH])([OH])[NH][Hf]([F])([F])[F] >> O=P(O)(O)[O][Hf]([F])([F])[F] + [NH2][Hf]([OH])([OH])[OH]", "free_energy_at_25_C_kJ_per_mol": {"ωB97M-V": -66.7, "PBE0-D3(BJ)": -63.0, "r²SCAN-D4": -63.0, "LC-ωPBE-D3(BJ)": -71.2, "CCSD(T)": -66.2, "ωB97M-V in C-PCM": -53.9}, "energy_without_thermal_terms_by_ωB97M-V_kJ_per_mol": -66.0}, "other_saddles_or_held_points": {"about": "These are the structures' own B3LYP-D4 energies, with no thermal terms, above the reactants' complex. None is on the paths above.", "list": [{"between": ["intermediate 1", "an intermediate with the bond whole, and a new group other than water on the metal"], "is_a_saddle": true, "energy_kJ_per_mol": 33.3, "changing_bonds_ang": ["O–H 1.13", "O–H 1.62", "O–H 1.31"]}, {"between": ["the reactants' complex", "an intermediate with the bond whole, and a new group other than water on the metal"], "is_a_saddle": true, "energy_kJ_per_mol": 53.9, "changing_bonds_ang": ["Hf–O 3.00"]}, {"between": ["the products' complex", "intermediate 2"], "is_a_saddle": false, "energy_kJ_per_mol": 63.1, "changing_bonds_ang": ["N–Hf 3.84"]}]}, "starts_in_the_search": 10599, "series": ["MF₃–NHM(OH)₃, in which what changes is the element M", "HfF₃–NHHf(OH)₃ with each etchant"], "structures_ang": {"the separate cluster": ["O 0.886 1.630 2.138", "Hf 0.074 0.050 1.242", "O 1.370 -1.406 0.851", "O -1.436 -0.748 2.262", "N -0.527 0.659 -0.649", "Hf -0.089 -0.251 -2.394", "F 1.864 -0.244 -2.573", "F -0.951 0.763 -3.823", "F -0.723 -2.101 -2.276", "H 0.662 1.990 3.008", "H 2.325 -1.301 0.741", "H -2.381 -0.569 2.154", "H -1.074 1.528 -0.682"], "the reactants' complex": ["O 1.705 0.426 1.102", "Hf 0.592 -1.183 1.740", "O 2.000 -2.519 1.686", "O 0.003 -1.393 3.642", "N -0.505 -2.101 0.062", "Hf -0.095 -1.553 -2.142", "F -1.471 -2.864 -2.683", "F 0.188 -0.927 -4.011", "F 1.443 -2.781 -2.029", "O -1.446 1.936 -0.228", "P -0.277 2.875 -0.491", "O 0.707 2.831 0.755", "O -0.770 4.392 -0.498", "O 0.445 2.639 -1.786", "O -1.707 -0.071 -1.837", "O 1.207 0.135 -1.580", "O -1.169 0.213 1.695", "H 2.658 0.452 1.279", "H 2.661 -3.212 1.609", "H 0.464 -1.974 4.264", "H -1.512 -1.966 0.207", "H 0.931 1.078 -1.805", "H 1.104 1.915 0.929", "H -1.335 4.642 0.253", "H -1.627 0.736 -1.226", "H -2.641 -0.332 -1.868", "H -0.356 -3.115 0.105", "H 1.543 0.199 -0.648", "H -1.295 0.908 0.973", "H -1.447 0.612 2.533"], "saddle 1": ["O -0.318 1.207 -1.141", "Hf 1.747 0.366 -1.139", "O 3.553 -0.298 -0.853", "O 1.246 -1.035 -2.789", "N 0.637 -1.283 0.026", "Hf -1.415 -2.120 -0.200", "F -1.752 -4.059 -0.215", "F -1.500 -2.199 1.829", "F -0.890 -2.304 -2.163", "O 0.012 2.007 2.313", "P -1.279 1.240 2.276", "O -1.766 0.785 0.921", "O -1.212 -0.024 3.244", "O -2.350 2.202 2.978", "O -3.105 -1.144 -0.548", "O 2.110 1.753 -2.531", "O 1.905 1.548 0.684", "H -0.924 1.089 -0.332", "H 4.424 -0.566 -0.548", "H 0.413 -1.572 -2.687", "H 0.749 -0.997 1.006", "H -3.244 1.825 3.041", "H -0.452 2.105 -1.482", "H -1.325 -0.888 2.767", "H -3.128 -0.268 -0.120", "H 1.266 -0.684 -3.694", "H 1.261 -2.096 -0.069", "H 1.500 2.220 -3.116", "H 1.126 1.734 1.330", "H 2.712 1.453 1.214"], "intermediate 1": ["O 0.196 -3.439 0.295", "Hf 0.397 -1.475 0.093", "O -0.742 -1.333 2.068", "O -1.283 -1.040 -1.022", "N 0.852 0.583 0.872", "Hf -0.732 2.224 0.918", "F -2.154 3.621 1.132", "F -1.160 1.287 2.665", "F 0.625 3.493 1.608", "O -0.972 0.785 -2.899", "P 0.053 1.929 -2.507", "O 1.480 1.253 -2.439", "O 0.039 3.007 -3.525", "O -0.312 2.410 -1.083", "O -2.441 0.954 0.177", "O 2.290 -1.895 1.344", "O 1.597 -1.182 -1.529", "H 0.313 -4.097 0.991", "H -1.020 -0.454 2.416", "H -1.858 -1.754 -1.337", "H 1.226 0.525 1.824", "H -1.087 0.057 -2.210", "H -1.447 -1.969 2.272", "H 1.626 0.935 0.299", "H -2.125 0.120 -0.291", "H -3.119 0.685 0.816", "H 3.033 -1.270 1.381", "H 2.679 -2.784 1.295", "H 1.526 0.299 -2.081", "H 2.519 -1.478 -1.543"], "saddle 2": ["O -1.090 3.214 0.988", "Hf 0.846 -2.021 -0.626", "O 1.964 -0.364 -1.160", "O -0.402 -1.757 -2.226", "N -0.572 -1.870 0.885", "Hf -0.139 1.283 1.662", "F 0.523 2.648 2.943", "F -1.691 0.706 2.740", "F 1.116 0.006 2.596", "O -1.870 2.753 -1.517", "P -1.777 1.264 -1.415", "O -1.114 0.622 -2.671", "O -3.221 0.568 -1.407", "O -1.044 0.794 -0.153", "O 1.597 1.657 0.328", "O 2.160 -1.984 1.244", "O 1.603 -3.812 -1.052", "H -1.394 3.268 0.038", "H 1.794 0.870 -0.316", "H -0.971 -2.440 -2.609", "H -0.491 -2.309 1.802", "H -3.791 0.840 -0.667", "H 1.999 -0.133 -2.100", "H -1.548 -1.628 0.720", "H -0.837 -0.377 -2.541", "H -0.725 4.072 1.254", "H 1.899 -1.244 1.847", "H 3.125 -1.949 1.143", "H 2.438 1.909 0.741", "H 1.612 -4.586 -0.470"], "the products' complex": ["O -0.822 1.575 -1.526", "Hf 0.536 0.106 -1.841", "O 1.502 -0.998 1.817", "O 2.021 0.128 -3.144", "N -0.802 -0.330 -3.747", "Hf -0.361 -1.133 3.004", "F 0.433 -2.885 3.533", "F -2.171 -1.501 3.715", "F 0.337 -0.265 4.644", "O 0.927 2.446 1.501", "P -0.576 2.228 1.953", "O -0.888 3.075 3.131", "O -1.488 2.650 0.730", "O -0.773 0.710 2.148", "O -1.155 -2.076 1.149", "O 1.727 0.625 -0.199", "O -0.057 -1.695 -1.151", "H -1.214 2.107 -2.234", "H 1.614 -0.386 1.015", "H 2.069 0.476 -4.045", "H -1.786 -0.484 -3.508", "H 1.254 1.774 0.817", "H 2.073 -1.771 1.686", "H -0.785 0.438 -4.425", "H -2.109 -2.187 1.014", "H -0.490 -1.166 -4.251", "H 2.669 0.786 -0.363", "H -1.242 2.211 -0.155", "H -0.728 -1.928 0.237", "H 0.285 -2.530 -1.504"], "intermediate 2": ["O -2.526 0.487 -2.224", "Hf -1.377 1.585 -1.034", "O -0.644 3.017 -2.666", "O -2.635 2.974 -0.525", "N -1.667 0.181 0.666", "Hf -0.595 -1.809 0.978", "F -1.947 -2.222 2.366", "F -1.297 -2.351 -0.792", "F 0.242 -3.637 1.269", "O 1.262 -1.069 0.024", "P 1.887 -0.429 1.314", "O 2.195 1.031 1.191", "O 3.220 -1.179 1.686", "O 0.763 -0.805 2.327", "O 0.430 0.526 -1.854", "O 2.852 -3.750 1.966", "O 0.274 2.446 0.197", "H -2.353 -0.384 -2.607", "H -0.063 2.691 -3.374", "H -3.111 3.796 -0.375", "H -1.550 0.707 1.540", "H 1.907 -3.831 1.702", "H -2.663 -0.068 0.642", "H 3.123 -2.184 1.793", "H -1.291 3.607 -3.086", "H 0.311 0.045 -2.688", "H 3.345 -4.275 1.317", "H 1.044 1.908 0.584", "H 0.026 3.108 0.862", "H 0.840 -0.117 -1.197"], "saddle 3": ["O -2.006 -0.263 -1.696", "Hf -0.990 1.217 -0.754", "O -0.703 -2.387 -0.799", "O -2.367 2.517 -0.317", "N -1.142 0.008 1.105", "Hf -0.423 -2.140 1.454", "F -2.364 -2.623 1.292", "F -0.754 -2.479 3.384", "F 0.558 -3.855 1.170", "O 1.888 -1.288 -0.144", "P 2.347 -0.677 1.182", "O 2.586 0.811 1.167", "O 3.759 -1.318 1.613", "O 1.295 -1.127 2.232", "O 0.802 0.349 -1.722", "O -0.658 2.575 -2.552", "O 0.636 2.276 0.349", "H -1.264 -1.671 -1.227", "H -2.971 -0.338 -1.658", "H -2.810 3.366 -0.423", "H -0.776 0.561 1.887", "H -1.045 3.464 -2.601", "H -2.152 -0.066 1.276", "H 3.749 -2.289 1.663", "H 0.147 -2.372 -1.269", "H 1.289 -0.336 -1.116", "H 0.083 2.544 -3.179", "H 1.428 1.722 0.687", "H 0.377 2.875 1.067", "H 1.483 0.944 -2.071"]}, "run_times": ["search by a learned potential (OrbMol-v2) plus a model of solvation (30 atoms): 717 s on 32 vCPUs (AMD EPYC).", "convergence of saddles, with the descents to their ends, by B3LYP-D4 in C-PCM water, in PySCF, 11 runs (30 atoms): 1,168 to 2,698 s each on 16 vCPUs (AMD EPYC, Intel Xeon).", "relaxation of the lowest candidates by B3LYP-D4 in C-PCM water, in PySCF, 6 runs (30 atoms): 277 to 1,540 s each on 16 vCPUs (AMD EPYC, Intel Xeon).", "search by a learned potential (OrbMol-v2) plus a model of solvation, 9 runs (10 to 30 atoms): 53 to 1,990 s each on 16 vCPUs (AMD EPYC, Intel Xeon).", "vibrations by B3LYP-D4 in C-PCM water, in PySCF, 8 runs (30 atoms): 1,358 to 2,318 s each on 32 vCPUs (AMD EPYC, Intel Xeon).", "def2-TZVPD single points in PySCF, in four functionals in SMD water, and in ωB97M-V also in C-PCM and a vacuum, 15 runs (30 atoms): 1,343 to 1,951 s each on 8 vCPUs (AMD EPYC, Intel Xeon).", "relaxation of the lowest candidates by B3LYP-D4 in C-PCM water, in PySCF (13 atoms): 406 s on 8 vCPUs (AMD EPYC).", "vibrations by B3LYP-D4 in C-PCM water, in PySCF, 4 runs (11 to 17 atoms): 98 to 249 s each on 16 vCPUs (AMD EPYC).", "relaxation of the lowest candidates by B3LYP-D4 in C-PCM water, in PySCF, 6 runs (8 to 17 atoms): 66 to 770 s each on 4 vCPUs (AMD EPYC, Intel Xeon).", "def2-TZVPD single points in PySCF, in four functionals in SMD water, and in ωB97M-V also in C-PCM and a vacuum, 7 runs (8 to 17 atoms): 134 to 465 s each on 4 vCPUs (AMD EPYC, Intel Xeon).", "search by a learned potential (OrbMol-v2) plus a model of solvation, 2 runs (8 to 10 atoms): 161 to 248 s each on 4 vCPUs (AMD EPYC).", "vibrations by B3LYP-D4 in C-PCM water, in PySCF, 3 runs (8 to 10 atoms): 79 to 259 s each on 4 vCPUs (AMD EPYC, Intel Xeon)."]}